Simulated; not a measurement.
{"formula": "K5Pr4Si4O16F", "space_group": "I-4", "property": "effective masses", "method": {"name": "r²SCAN without spin–orbit coupling or phonons, as the bare bands' conductivity masses, averaged over each edge's carriers at 300 K", "program": "Our DFT code and BoltzTraP2 26.3.1"}, "notes": ["A carrier's mass is the harmonic mean over directions.", "The distance to the next band is the least at one k-point, among the states within 0.1 eV of the edge.", "A density-of-states mass gives the effective density of states at 300 K, and can lie under the conductivity mass where a band isn't parabolic.", "Real 4f levels, which are left out, can lie within the gap, and then take the place of a band edge.", "The remaining notes are on the crystal's structure and ground state.", "Pr is calculated as trivalent, with its 4f electrons held in the core, so their moment and levels are left out. Its PAW file is pslibrary's, regenerated with an added f projector that was set by agreement with VASP.", "Pr's filled 4f level can really lie above the anions' bands, and narrow the gap greatly.", "The gap in r²SCAN is usually too narrow, unless a real 4f level lies inside it."], "caution": "Some of these results are doubtful; see the notes after them.", "values": {"electron_mass_mₑ": 1.0, "electron_masses_by_direction_mₑ": {"in the ab plane": 1.2, "along c": 0.79}, "electron_density_of_states_mass_mₑ": 0.86, "effective_density_of_conduction_states_at_300_K_per_cm3": 2e+19, "conduction_bottom_at": "Γ", "distance_to_the_next_conduction_band_eV": 0.06, "hole_mass_mₑ": 13, "hole_masses_by_direction_mₑ": {"in the ab plane": 23, "along c": 7.2}, "hole_density_of_states_mass_mₑ": 13, "effective_density_of_valence_states_at_300_K_per_cm3": 1.1e+21, "valence_top_at": "Γ", "distance_to_the_next_valence_band_eV": 0.0}, "structure": {"cell": {"a": 12.409, "c": 5.521}, "sites": [["K", "2a", 0, 0, 0], ["K", "8g", 0.0924, 0.3975, 0.5003], ["Pr", "8g", 0.1177, 0.8156, 0.4827], ["Si", "8g", 0.1042, 0.2453, 0.991], ["O", "8g", 0.0357, 0.2057, 0.7539], ["O", "8g", 0.0507, 0.1973, 0.2389], ["O", "8g", 0.116, 0.3764, 0.0046], ["O", "8g", 0.1997, 0.7737, 0.0538], ["F", "2b", 0, 0, 0.5]], "relaxed_in": "r²SCAN", "starting_structure": "a calculated one from the Materials Project"}, "ground_state": {"method": "r²SCAN", "program": "our DFT code", "energy_above_hull_meV_per_atom": 0, "magnetic_order_without_4f_moments": "none"}, "notes_on_the_results": {"on_the_method": {"known_error": "We have no test on bands as narrow as its holes', whose masses depend strongly on the functional, and whose real carriers often hop as small polarons."}}, "run_times": {"this_property": ["Our DFT code, r²SCAN single point with band energies, 5 runs (30 atoms, 24 k-points): from 20 s (bands at 41 k-points) to 86 s (bands at 320 k-points) on 16 vCPUs, summing to 4.4 min.", "BoltzTraP2, band interpolation and Boltzmann transport (30 atoms, 14 bands, 211 irreducible k-points): 5 s on 4 vCPUs (Intel Xeon).", "Together these used 71 vCPU-minutes."]}}